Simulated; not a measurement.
{"formula": "Na2NpCl6", "space_group": "P4_2/mnm", "property": "relaxed structure and formation energy", "method": {"name": "r²SCAN+rVV10", "program": "dft", "known_error": "On compounds of Pa to Cm in our tests, with or without rVV10, it missed over 50 measured formation enthalpies by 0.07 to 0.08 eV per atom and 147 volumes by 2.2% on average."}, "notes": ["A learned potential took the relaxation's first steps, and DFT finished it. No distortion of lower symmetry was looked for, except any that an order of spins or orbitals brings, so the crystal may be unstable against one.", "The values with spin–orbit coupling rest on a further run, with no atom moved and the spins started along c. All the others leave it out. With Pa to Cm we haven't tested the coupling's effect on the formation energy against measurement, and it can differ much between functionals and between programs.", "The hull is built from a list of measured and predicted phases of these elements, in the same method. Most of those were relaxed by a learned potential and then loosely by DFT, which in a few left the potential's cell as it was.", "In our tests the cohesive energies of Th to Cm missed by up to 1 eV per atom.", "A label such as Cl1 counts that element's sites, in the structure's order.", "The formation energy is relative to bcc Na, α-Np and Cl₂ molecules.", "A partly filled 5f shell has several states in r²SCAN, and a calculation can end in one that is up to 0.1 eV per atom above the lowest, with another gap and another ranking of the magnetic orders.", "The moments on neptunium are the spins alone, without the orbital moment, which opposes the spin and is usually as large or larger. The real moments on neptunium, and their order, may be quite different, or they may vanish.", "Neptunium has no stable isotope, so this crystal is radioactive.", "With spin–orbit coupling a gap in r²SCAN+rVV10 is usually too narrow, so it needn't be nearer the real one than the gap without.", "r²SCAN+rVV10 can choose the wrong magnetic order, or give one to a crystal that really has none."], "caution": "Some of these results are doubtful; see the notes after them.", "values": {"formation_energy_eV_per_atom": -2.191, "energy_above_hull_meV_per_atom": 0, "cohesive_energy_eV_per_atom": 3.86, "band_gap_eV": 1.8, "gap_is_direct": true, "least_direct_gap_eV": 1.8, "density_g_per_cm3": 3.32, "volume_Å3_per_atom": 27.54, "magnetic_order": "ferromagnetic", "kind_of_order_is_decided_in_this_method": false, "net_moment_μB_per_formula_unit": 3.0, "formation_energy_with_spin_orbit_eV_per_atom": -2.188, "band_gap_with_spin_orbit_eV": 1.66, "dimensions_of_bonding": 3, "is_polar": false, "nearest_neighbours_Å": {"Np–Cl": 2.61, "Na–Cl": 2.75}, "neighbours": {"Na": "6 Cl (2 at 2.75, 2 at 2.77 and 2 at 2.78 Å) [NaCl₆ octahedron, angles 79 to 97°]", "Np": "6 Cl at 2.61 Å [NpCl₆ octahedron, angles 85 to 95°]", "Cl1": "1 Np at 2.61 Å and 2 Na at 2.77 Å", "Cl2": "1 Np at 2.61 Å and 2 Na at 2.75 and 2.78 Å"}, "lowest_mixture_of_other_formulas": [{"formula": "NpCl4", "space_group": "I4_1/a", "share_of_atoms": 0.556, "formation_energy_eV_per_atom": -2.186, "structure_is_by_analogy": true}, {"formula": "NaCl", "space_group": "Fm-3m", "share_of_atoms": 0.444, "formation_energy_eV_per_atom": -2.147, "structure_is_from": "the Materials Project"}], "energy_above_that_mixture_meV_per_atom": -22}, "structure": {"cell": {"a": 6.38, "c": 12.178}, "sites": [["Na", "4e", 0, 0, 0.3341], ["Np", "2a", 0, 0, 0], ["Cl", "4f", 0.2895, 0.2895, 0], ["Cl", "8j", 0.3041, 0.3041, 0.3421]], "relaxed_in": "r²SCAN+rVV10", "before_relaxation": {"source": "a calculated one from the Alexandria database", "space_group": "P4_2/mnm", "cell": {"a": 6.54, "c": 12.46}, "sites": [["Na", "4e", 0, 0, 0.3348], ["Np", "2a", 0, 0, 0], ["Cl", "4f", 0.2841, 0.2841, 0], ["Cl", "8j", 0.308, 0.308, 0.3453]]}}, "notes_on_the_results": {"notes": ["The lowest orders that were compared lie within 1 meV per magnetic atom of each other, so in this method the crystal would order only below about 10 K, if at all, unless other pairs of spins couple more strongly.", "Through its 6 Cl, Na shares edges with 1 Na and 1 Np, and corners with 4 Na (Na–Cl–Na 127°) and 4 Np. Through its 6 Cl, Np shares edges with 2 Na, and corners with 8 Na.", "The NpCl₄ in the mixture lies 5 meV per atom below a measured form, which is in space group I4_1/amd (COD 4031207).", "Another structure of this formula, one built by analogy with a form of Na₂UCl₆, in space group P-3m1, lies 5 meV per atom above the crystal, which counts as a tie, and its volume is about 3% smaller.", "The relaxed crystal is itself among the listed phases, one from Alexandria.", "The magnetic order is undecided, since the lowest states are too close to rank with confidence.", "The band gap is direct, at Γ. Both edges of the gap belong to the majority spin. r²SCAN puts the filled 5f levels of neptunium too high and the empty ones too low, so the real gap may be much wider than r²SCAN's, as it was by 1.5 to 2 eV in our tests of three dioxides."]}, "run_times": {"relaxation_and_ground_state": ["The learned potential PET-OMat, first guess at the structure, which DFT may not use (18 atoms): 6 s on 4 vCPUs (AMD EPYC).", "r²SCAN+rVV10 single point, 5 runs (18 atoms): from 35 s (18 k-points, light settings) to 67 s (16 k-points, spin-polarised) on 4 vCPUs (Intel Xeon), summing to 3.9 min.", "r²SCAN+rVV10 single point, 5 runs (spin-polarised): from 14 s (36 atoms, 9 k-points, light settings) to 42 s (36 atoms, 8 k-points, light settings) on 16 vCPUs, summing to 2.0 min.", "r²SCAN+rVV10 relaxation (18 atoms, 16 k-points, spin-polarised, 5 steps): 69 s on 16 vCPUs (Intel Xeon).", "r²SCAN+rVV10 single point with band energies, 4 runs (18 atoms, spin-polarised): from 14 s (18 k-points, bands at 12 k-points) to 66 s (72 k-points, bands at 30 k-points) on 16 vCPUs, summing to 2.4 min.", "r²SCAN+rVV10+SOC single point with band energies, 2 runs (18 atoms, 18 k-points): 1.8 min (bands at 12 k-points) and 11 min (with a search for the band edges over many further k-points) on 16 vCPUs.", "Together these used 5.1 vCPU-hours."]}}